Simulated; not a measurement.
{"formula": "Y4ZnSe3", "space_group": "I4/mmm", "property": "plasma frequency and Fermi velocity", "method": {"name": "r²SCAN", "program": "The DFT code and BoltzTraP2 26.3.1", "known_error": "In our tests on 28 metals, its plasma frequencies missed the measured ones by 13% in the median and were mostly too high, most of all in the magnets Fe and FeSn, at 1.7 and 2.6 times the measured."}, "notes": ["BoltzTraP2 interpolated the bands from 657 irreducible k-points. The sums over the Fermi surface are at 300 K, without spin–orbit coupling. The plasma frequency is Drude's, unscreened. All electrons are taken to have one mean free path λ, which isn't calculated. Correlations that make electrons heavier are left out."], "structure": {"cell": {"a": 5.793, "c": 11.573}, "sites": [["Y", "4c", 0, 0.5, 0], ["Y", "4e", 0, 0, 0.2472], ["Zn", "2a", 0, 0, 0], ["Se", "2b", 0, 0, 0.5], ["Se", "4d", 0, 0.5, 0.25]], "relaxed_in": "r²SCAN", "starting_structure": "a calculated one from the Alexandria database"}, "values": {"plasma_frequency_eV": 2.41, "rms_fermi_velocity_1e5_m_per_s": 3.86, "resistivity_times_mean_free_path_1e-16_ohm_m2": 36.2, "lowest_plasma_frequency_eV": 2.3, "highest_plasma_frequency_eV": 2.62, "resistivity_times_mean_free_path_along_best_axis_1e-16_ohm_m2": 27.8, "resistivity_times_mean_free_path_along_worst_axis_1e-16_ohm_m2": 42.7}, "ground_state": {"method": "r²SCAN", "program": "dft", "energy_above_hull_meV_per_atom": 13, "magnetic_order": "none"}, "notes_on_the_results": {"notes": ["The plasma frequency is 2.30 eV in the ab plane and 2.62 along c, with a root mean square of 2.41. On their own k-mesh, these sums have 0.36 states per eV and atom at the Fermi level.", "The resistivity times λ is 42.7 × 10⁻¹⁶ Ω m² in the ab plane and 27.8 along c, with a harmonic mean of 36.2."]}, "run_times": {"this_property": ["r²SCAN single point with band energies, 2 runs (8 atoms, 245 k-points): 13 s (bands at 46 k-points) and 18 s (bands at 105 k-points) on 4 vCPUs (AMD EPYC).", "r²SCAN single point with band energies, 5 runs (8 atoms, 245 k-points): from 11 s to 23 s (both of those: bands at 320 k-points) on 16 vCPUs (AMD EPYC), summing to 88 s.", "BoltzTraP2, band interpolation and Boltzmann transport, 4 runs (8 atoms, 4 bands): from 4 s (46 irreducible k-points) to 6 s (657 irreducible k-points) on 4 vCPUs (AMD EPYC), summing to 19 s.", "Together these used 27 vCPU-minutes."]}}